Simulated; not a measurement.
{"formula": "ScTi2TaN4", "space_group": "P2/m", "property": "band gap", "method": {"name": "HSE06, without phonons or spin–orbit coupling, but for the values that name the coupling", "program": "dft", "known_error": "In our tests HSE06 closed several narrow gaps, of up to 0.3 eV, and an optical one of 0.75 eV. A zero can also be false where the real crystal has a lower symmetry."}, "notes": ["The calculation keeps the crystal's symmetry, so it could miss a gap that needs orbitals or charges to order, or atoms to pair."], "structure": {"cell": {"a": 5.288, "b": 3.061, "c": 5.318, "beta": 109.3}, "sites": [["Sc", "1a", 0, 0, 0], ["Ti", "1e", 0.5, 0.5, 0], ["Ti", "1g", 0.5, 0, 0.5], ["Ta", "1f", 0, 0.5, 0.5], ["N", "2m", 0.2561, 0, 0.7495], ["N", "2n", 0.2577, 0.5, 0.257]], "relaxed_in": "r²SCAN", "starting_structure": "a calculated one from the Alexandria database"}, "values": {"band_gap_eV": 0.0, "band_gap_with_spin_orbit_eV": 0.0}, "ground_state": {"method": "r²SCAN", "program": "dft", "energy_above_hull_meV_per_atom": 99, "band_gap_eV": 0.0, "band_gap_with_spin_orbit_eV": 0.0, "magnetic_order": "none"}, "notes_on_the_results": {"notes": ["When HSE06 is made self-consistent with spin–orbit coupling, there is still no gap."]}, "run_times": {"this_property": ["HSE06 single point with band energies (8 atoms, 180 k-points, bands at 8 k-points): 14 s on 16 vCPUs (AMD EPYC).", "HSE06 single point (8 atoms, 180 k-points): 12 s on 16 vCPUs (AMD EPYC).", "r²SCAN+SOC single point with band energies (8 atoms, 336 k-points, with a search for the band edges over many further k-points): 16 s on 16 vCPUs (AMD EPYC).", "HSE06+SOC single point with band energies (8 atoms, 180 k-points, bands at 3 k-points): 74 s on 16 vCPUs (AMD EPYC).", "Together these used 31 vCPU-minutes."]}}